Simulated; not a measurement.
{"formula": "ZnTiO3", "space_group": "R-3c", "property": "spin–orbit splittings at the band edges", "method": {"name": "r²SCAN with spin–orbit coupling", "program": "dft", "known_error": "In our tests on 11 semiconductors with no atom heavier than tellurium, r²SCAN's split-off energies were typically 5% under the measured ones (in Carrier and Wei, arXiv:cond-mat/0403409), while its gaps are usually too narrow, and its spin splittings have had only one test against measurement (Sakano et al., arXiv:1205.3005)."}, "notes": ["The bands, and so the gap, were made self-consistent with spin–orbit coupling, with no atom moved.", "The crystal has an inversion, which with time reversal keeps every level twofold, so no band's spins are split.", "Coordinates of k are in the reciprocal axes of the conventional cell.", "The remaining notes are on the crystal's structure and ground state.", "The gap in r²SCAN is typically 20 to 30% too narrow, by our tests."], "structure": {"cell": {"a": 5.123, "c": 13.504}, "sites": [["Zn", "6a", 0, 0, 0.25], ["Ti", "6b", 0, 0, 0], ["O", "18e", 0.376, 0, 0.25]], "relaxed_in": "r²SCAN", "starting_structure": "a guess, made by putting other elements into a known structure and scaling its cell"}, "values": {"r²SCAN_gap_without_the_coupling_eV": 2.77, "r²SCAN_gap_with_the_coupling_eV": 2.77, "valence_top_at": "near k = (0, 0.03, 0.47)", "conduction_bottom_at": "zone-boundary point k = (0, 0.5, 1)", "valence_spin_splitting_meV": 0, "valence_spin_splitting_coefficient_α_eV_Å": 0, "conduction_spin_splitting_meV": 0, "conduction_spin_splitting_coefficient_α_eV_Å": 0}, "measured": ["Measured on ZnTiO3 (R-3): band gap 3.06 eV.", "Measured on ZnTiO3 (R-3): band gap 3.1 eV."], "ground_state": {"method": "r²SCAN", "program": "dft", "energy_above_hull_meV_per_atom": 67, "magnetic_order": "none"}, "notes_on_the_results": {"notes": ["Without the coupling, neither edge is a threefold level that lies clear of the other bands, so no split-off energy is given.", "The remaining notes are on the crystal's structure and ground state.", "Another structure of this formula, one from the Materials Project in space group R-3, lies 58 meV per atom below the crystal."]}, "run_times": {"this_property": ["r²SCAN+SOC single point with band energies (10 atoms, 108 k-points, with a search for the band edges over many further k-points): 9 s on 16 vCPUs (AMD EPYC)."]}}